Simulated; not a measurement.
{"formula": "La2Pd3CuSb4", "space_group": "P-4m2", "property": "orbital make-up of the electronic states", "method": {"name": "r²SCAN, with Löwdin's projections of the states", "program": "our DFT code", "known_error": "In our tests on 61 crystals, our DFT code and VASP agreed within 0.05 eV on a centre and 1 point on a share nine times in ten, but another choice of orbitals often changes a share by 10 to 60% of itself, and typically moves a centre by 0.1 eV, or by 0.3 for an early metal's d and 0.7 for a metal's p."}, "notes": ["Our DFT code projects the states on free atoms' orbitals, made orthogonal by Löwdin's method, and our own script averages over energy, so counts and shares are approximate.", "A shell's centre is the mean energy of the middle 80% of its filled states, over all its element's atoms, and its marks are the means around their 10% and 90% points. Its count includes its share of the bonds, so a formally empty shell has one too.", "Energies are from the Fermi level, and states are counted down to −12 eV, or −17 for La 5d, Sb 5s and Sb 5p. A shell may have gaps between its marks, so its centre is a mean and needn't be a level. Weight in a distant band can pull a mark far out, and the centre too.", "Densities of states are of both spins, and are converged to about 5%, except beside narrow peaks and in dips. Those at the Fermi level are averaged over about 0.1 eV, so beside a steep edge they take in its tail.", "The rest of the states lies in shells that aren't named, such as most elements' outer s, or in no orbital, as between the atoms. Most metals' empty p shells aren't projected on, so their neighbours' counts and shares take in part of that weight.", "The d shell of La is wide enough to take in part of the neighbours' states, so its weight in the filled states and at the Fermi level can be too high.", "The f shell of La is empty in the free atom, so its count is mixed in from other states, and its weight in the filled states and at the Fermi level depends much on the projection.", "These states are calculated without spin–orbit coupling, which would split Sb 5p."], "structure": {"cell": {"a": 4.623, "c": 10.642}, "sites": [["La", "2g", 0, 0.5, 0.2386], ["Pd", "1a", 0, 0, 0], ["Pd", "2g", 0, 0.5, 0.628], ["Cu", "1b", 0.5, 0.5, 0], ["Sb", "1c", 0.5, 0.5, 0.5], ["Sb", "1d", 0, 0, 0.5], ["Sb", "2g", 0, 0.5, 0.8738]], "relaxed_in": "r²SCAN", "starting_structure": "a calculated one from the Alexandria database"}, "values": {"filled_shells": {"La 5d": {"electrons_per_atom": 2.1, "centre_eV": -2.54, "lower_mark_eV": null, "upper_mark_eV": -0.4}, "La 4f": {"electrons_per_atom": 0.2, "centre_eV": -1.67, "lower_mark_eV": -4.8, "upper_mark_eV": -0.2}, "Pd 4d": {"electrons_per_atom": 9.3, "centre_eV": -3.63, "lower_mark_eV": -5.2, "upper_mark_eV": -1.9}, "Cu 3d": {"electrons_per_atom": 9.8, "centre_eV": -3.24, "lower_mark_eV": -4.1, "upper_mark_eV": -2.3}, "Sb 5s": {"electrons_per_atom": 1.6, "centre_eV": -9.93, "lower_mark_eV": -11.4, "upper_mark_eV": -4.0}, "Sb 5p": {"electrons_per_atom": 3.5, "centre_eV": -3.62, "lower_mark_eV": -5.9, "upper_mark_eV": -0.9}}, "states_at_the_fermi_level_per_eV_per_atom": 0.33, "mean_states_per_eV_per_atom_in_ranges_from_the_fermi_level": {"−1.5 to 0 eV": 0.48, "−0.3 to 0 eV": 0.36, "0 to 0.3 eV": 0.3, "0 to 1.5 eV": 0.49}, "shares_at_the_fermi_level_percent": {"Sb 5p": 35, "La 5d": 26, "Pd 4d": 19, "La 4f": 6, "Sb 5s": 4, "Cu 3d": 3, "the rest": 8}, "states_at_the_fermi_level_per_eV_per_atom_of_its_element": {"La 5d": 0.43, "La 4f": 0.11, "Pd 4d": 0.21, "Cu 3d": 0.088, "Sb 5s": 0.03, "Sb 5p": 0.29}}, "ground_state": {"method": "r²SCAN", "program": "our DFT code", "energy_above_hull_meV_per_atom": 20, "magnetic_order": "none"}, "notes_on_the_results": {"notes": ["Part of La 5d lies far down, among the s bands, which pull its lower mark down to −7.6 eV, so that isn't given as a value.", "Within 1.5 eV of the Fermi level the density of states, per eV and atom and averaged over about 0.1 eV, is highest (2.41) at the upper end of that range. Within 1.5 eV of the Fermi level it is lowest (0.24) at +0.75 eV."]}, "run_times": {"this_property": ["Our DFT code, r²SCAN single point with density of states (10 atoms, 256 k-points, 1,372-point k-mesh for the density of states): 53 s on 16 vCPUs (AMD EPYC)."]}}